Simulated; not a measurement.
{"formula": "C12H8CdI2N2", "space_group": "C2/c", "property": "band gap", "method": {"name": "HSE06, without phonons or spin–orbit coupling, but for the values that name the coupling", "program": "dft", "known_error": "In our tests on 150 semiconductors to which it gave 1 to 4 eV, HSE06 missed the measured gap by 0.3 eV on average, and was up to about 1 eV too narrow in ionic ones."}, "notes": ["HSE06's band edges were sought on its k-mesh, at points where the ground state's bands lie at or near their edges, and where its own levels pointed to a narrower gap. So a place that symmetry doesn't fix is usually taken from those bands, and is only rough.", "The change that spin–orbit coupling makes to the gap is from HSE06 made self-consistent with it.", "In our tests on 16 gaps under 4 eV, HSE06 with the coupling was 0.2 eV narrower than measured on average, and it can be 1 eV narrower in an ionic crystal.", "Coordinates of k are in the reciprocal axes of the conventional cell."], "structure": {"cell": {"a": 16.298, "b": 11.088, "c": 7.598, "beta": 104.1}, "sites": [["N", "8f", 0.0722, 0.2444, 0.3888], ["H", "8f", 0.0675, 0.1682, 0.8654], ["H", "8f", 0.1656, 0.3325, 0.5728], ["H", "8f", 0.1853, 0.0541, 0.0671], ["H", "8f", 0.2439, 0.144, 0.6936], ["Cd", "4e", 0, 0.4182, 0.25], ["C", "8f", 0.0373, 0.0839, 0.8138], ["C", "8f", 0.0387, 0.138, 0.3204], ["C", "8f", 0.0769, 0.0264, 0.3839], ["C", "8f", 0.1426, 0.2446, 0.5199], ["C", "8f", 0.1534, 0.0297, 0.5181], ["C", "8f", 0.186, 0.1389, 0.5874], ["I", "8f", 0.1136, 0.4116, 0.9819]], "relaxed_in": "r²SCAN+rVV10", "starting_structure": "a measured one from the Crystallography Open Database"}, "values": {"band_gap_eV": 3.04, "gap_type": "indirect", "valence_top_at": "near k = (1.07, 0, −0.17)", "conduction_bottom_at": "zone-boundary point k = (1, 0, 0)", "least_direct_gap_eV": 3.07, "least_direct_gap_at": "near k = (0.82, 0, 0.11)", "band_gap_with_spin_orbit_eV": 2.85, "least_direct_gap_with_spin_orbit_eV": 2.88}, "ground_state": {"method": "r²SCAN+rVV10", "program": "dft", "energy_above_hull_meV_per_atom": 177, "band_gap_eV": 2.33, "band_gap_with_spin_orbit_eV": 2.17, "magnetic_order": "none"}, "notes_on_the_results": {"notes": ["At their nearest, the two edges' k-points lie 0.14 Å⁻¹ apart."]}, "run_times": {"this_property": ["HSE06 single point with band energies (50 atoms, 12 k-points, bands at 5 k-points): 30 s on 32 vCPUs (AMD EPYC).", "HSE06 single point with band energies (50 atoms, 9 k-points, bands at 4 k-points): 28 s on 16 vCPUs (AMD EPYC).", "HSE06+SOC single point with band energies (50 atoms, 9 k-points, bands at 4 k-points): 2.5 min on 32 vCPUs (AMD EPYC).", "Together these used 1.8 vCPU-hours."]}}